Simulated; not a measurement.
{"formula": "Co3Sn5Ge", "space_group": "C2/m", "property": "electric field gradients and quadrupole couplings", "method": {"name": "r²SCAN", "program": "dft", "known_error": "In our tests on 74 crystals, none a known magnet or with a U, 83 quadrupole couplings lay typically 10% from the measured ones, but small ones can be far off, and in four salts with nearly degenerate d orbitals Fe's Mössbauer splittings were mostly 1.6 to 3 times too large."}, "notes": ["The gradients are for atoms at rest. Vzz is the tensor's principal value of largest size. A coupling is the size of eQVzz/h, for the isotope's tabulated quadrupole moment Q (Stone, IAEA, INDC(NDS)-0833, 2021). A site's number counts its element's sites in the structure's order.", "Spin–orbit coupling is left out, which can move the gradients at and beside Sn. In our tests it moved some heavy elements' by next to nothing, and Bi's in Bi₂Se₃ by over half.", "The gradients are those of the magnetic state, whose order, uneven filling of the orbitals or slight distortion can give a site a gradient or an asymmetry that the structure's symmetry forbids. Where it makes a site's atoms differ, the largest is given. An NQR line leaves out the hyperfine field of that order, which would split it.", "The remaining notes are on the crystal's structure and ground state.", "r²SCAN puts the magnetic metals Cr, Fe and Co too low in energy beside many of their compounds, so one that has been made can seem unstable, most of all where that element is among its competing phases. r²SCAN puts grey tin, the reference for Sn, about 0.1 eV per atom too far below white tin, the metal (against the real difference in Mehl et al., arXiv:2010.07168). So a metal's formation energy can be about 0.1 eV too high for each Sn atom, as our fit to measured intermetallics also finds, with a wide scatter. That changes its energy above the hull only where elemental Sn is a competing phase.", "r²SCAN can give a metal moments that are too large, or that the real one lacks, and can choose the wrong order."], "caution": "Some of these results are doubtful; see the notes after them.", "structure": {"cell": {"a": 10.832, "b": 8.729, "c": 9.088, "beta": 120.25}, "sites": [["Co", "2a", 0, 0, 0], ["Co", "2c", 0, 0, 0.5], ["Co", "4i", 0.3016, 0, 0.3151], ["Co", "4i", 0.3372, 0, 0.8264], ["Sn", "4g", 0, 0.2841, 0], ["Sn", "4i", 0.2337, 0, 0.0115], ["Sn", "4i", 0.4413, 0, 0.6358], ["Sn", "8j", 0.1732, 0.2178, 0.6601], ["Ge", "4i", 0.0853, 0, 0.3042]], "relaxed_in": "r²SCAN", "starting_structure": "a calculated one from the Alexandria database"}, "values": {"sites": {"Co1": {"Vzz_1e21_V_per_m2": 2.5, "asymmetry": 0.06, "Vzz_axis": "at 37° to its shortest bond (to Ge)", "isotope": "59Co", "quadrupole_coupling_size_MHz": 25.4, "highest_NQR_line_MHz": 5.44}, "Co2": {"Vzz_1e21_V_per_m2": 4.29, "asymmetry": 0.6, "Vzz_axis": "at 88° to its shortest bond (to Ge)", "isotope": "59Co", "quadrupole_coupling_size_MHz": 43.6, "highest_NQR_line_MHz": 8.98}, "Co3": {"Vzz_1e21_V_per_m2": -1.55, "asymmetry": 0.49, "Vzz_axis": "at 60° to its shortest bond (to Ge)", "isotope": "59Co", "quadrupole_coupling_size_MHz": 15.7, "highest_NQR_line_MHz": 3.29}, "Co4": {"Vzz_1e21_V_per_m2": 5.37, "asymmetry": 0.35, "Vzz_axis": "at 88° to its shortest bond (to Sn)", "isotope": "59Co", "quadrupole_coupling_size_MHz": 54.5, "highest_NQR_line_MHz": 11.5}, "Sn1": {"Vzz_1e21_V_per_m2": -32.2, "asymmetry": 0.87}, "Sn2": {"Vzz_1e21_V_per_m2": -36.2, "asymmetry": 0.76}, "Sn3": {"Vzz_1e21_V_per_m2": 32.4, "asymmetry": 0.53}, "Sn4": {"Vzz_1e21_V_per_m2": -32.6, "asymmetry": 0.95}, "Ge": {"Vzz_1e21_V_per_m2": 22.6, "asymmetry": 0.98, "isotope": "73Ge", "quadrupole_coupling_size_MHz": 107, "highest_NQR_line_MHz": 16.4}}}, "ground_state": {"method": "r²SCAN", "program": "dft", "energy_above_hull_meV_per_atom": 110, "magnetic_order": "ferromagnetic"}, "notes_on_the_results": {"notes": ["By Löwdin's projections, Co1's d orbitals hold 8.00 electrons, and dxy + dx²−y² − (dxz + dyz)/2 − dz² is +0.01, with z along the axis of Vzz; Co2's d orbitals hold 7.96 electrons, and dxy + dx²−y² − (dxz + dyz)/2 − dz² is +0.01, with z along the axis of Vzz; Co4's d orbitals hold 8.01 electrons, and dxy + dx²−y² − (dxz + dyz)/2 − dz² is +0.05, with z along the axis of Vzz. These counts move charge from anions to cations, so they compare only between sites with like neighbours, and to about 0.03 electron. A positive imbalance makes Vzz more positive, but uneven p orbitals, which aren't counted, often outweigh it.", "At Sn1, Sn2, Sn3, Sn4 and Ge, a coarser mesh of k-points may change the gradient by up to a quarter, or by 0.04 × 10²¹ V/m² where it is small.", "Where the asymmetry is near 1, Vzz's sign and axis say little."]}, "run_times": {"this_property": ["r²SCAN single point with electric field gradients, 2 runs (18 atoms, spin-polarised): 3.8 min (245 k-points) and 5.7 min (567 k-points) on 16 vCPUs (AMD EPYC).", "r²SCAN single point (18 atoms, 384 k-points, spin-polarised): 4.0 min on 16 vCPUs (AMD EPYC).", "Together these used 3.6 vCPU-hours."]}}